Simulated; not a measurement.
{"formula": "Na5CuO4", "space_group": "P4/nmm", "property": "electric field gradients and quadrupole couplings", "method": {"name": "r²SCAN", "program": "dft", "known_error": "In our tests on 74 crystals, 83 quadrupole couplings of various elements lay typically 10% from the measured ones, and within 25% four times in five, though small ones can be far off."}, "notes": ["The gradients are for atoms at rest. Vzz is the tensor's principal value of largest size. A coupling is the size of eQVzz/h, for the isotope's tabulated quadrupole moment Q (Stone, IAEA, INDC(NDS)-0833, 2021). A site's number counts its element's sites in the structure's order.", "The remaining notes are on the crystal's structure and ground state.", "In our tests on oxides and fluorides of Cu or Ag that is beyond divalent, the gap in r²SCAN was typically 45 to 65% narrower than HSE06's, which may itself be too wide."], "caution": "The crystal's structure or ground state is in some doubt; see the notes after the results.", "values": {"sites": {"Na1": {"Vzz_1e21_V_per_m2": 1.58, "asymmetry": 0.0, "isotope": "23Na", "quadrupole_coupling_size_MHz": 3.96, "highest_NQR_line_MHz": 1.98}, "Na2": {"Vzz_1e21_V_per_m2": 0.91, "asymmetry": 0.27, "isotope": "23Na", "quadrupole_coupling_size_MHz": 2.3, "highest_NQR_line_MHz": 1.16}, "Cu": {"Vzz_1e21_V_per_m2": -5.03, "asymmetry": 0.0, "Vzz_axis": "along c", "isotope": "63Cu", "quadrupole_coupling_size_MHz": 26.8, "highest_NQR_line_MHz": 13.4}, "O": {"Vzz_1e21_V_per_m2": 12.3, "asymmetry": 0.42, "isotope": "17O", "quadrupole_coupling_size_MHz": 7.62, "highest_NQR_line_MHz": 2.21}}}, "structure": {"origin_choice": 2, "cell": {"a": 7.962, "c": 3.805}, "sites": [["Na", "2a", 0.75, 0.25, 0], ["Na", "8j", 0.065, 0.065, 0.2587], ["Cu", "2c", 0.25, 0.25, 0.763], ["O", "8i", 0.25, 0.0176, 0.7627]], "relaxed_in": "r²SCAN", "starting_structure": "a calculated one from the Alexandria database"}, "ground_state": {"method": "r²SCAN", "program": "dft", "energy_above_hull_meV_per_atom": 50, "magnetic_order": "none"}, "notes_on_the_results": {"notes": ["By Löwdin's projections, Cu's d orbitals hold 9.20 electrons, and dxy + dx²−y² − (dxz + dyz)/2 − dz² is −0.61, with z along the axis of Vzz. These counts move charge from anions to cations, so they compare only between sites with like neighbours, and to about 0.03 electron. A positive imbalance makes Vzz more positive, but uneven p orbitals, which aren't counted, often outweigh it.", "The remaining notes are on the crystal's structure and ground state.", "Learned potentials relaxed some other structures of this formula and put them higher, and DFT didn't calculate them, so one may still be lower."]}, "run_times": {"this_property": ["r²SCAN single point with electric field gradients (20 atoms, 160 k-points): 19 s on 4 vCPUs (Intel Xeon).", "r²SCAN single point (20 atoms, 160 k-points): 26 s on 4 vCPUs (Intel Xeon).", "Together these used 3.0 vCPU-minutes."]}}